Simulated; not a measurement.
{"formula": "Sr3FeTiO7", "space_group": "I4mm", "property": "Bader charges", "method": {"name": "r²SCAN+U (U = 2.5 eV on Fe and 1.4 eV on Ti), with Bader's analysis of the density", "program": "our DFT code", "known_error": "In our tests on over 100 crystals, our DFT code's and VASP's mean charges of an element differed by 0.01 e in the median, and by about 0.3 e at most, in perchlorates, where our DFT code's match a calculation with all the electrons."}, "notes": ["Sites are numbered by element in the order of the structure's list, and are given only where an element's atoms differ by 0.05 e or more.", "A Bader charge is not an oxidation state: in a salt it's usually smaller, and in an alloy it also counts how the atoms share the space.", "Our own script averages the atoms' charges, and gives any maximum of the density on a bond between two like atoms of a non-metal or metalloid to those atoms.", "Electrons between the atoms, as in an electride, count as an atom's unless the density has a maximum there.", "The remaining notes are on the crystal's structure and ground state.", "r²SCAN+U can choose the wrong magnetic order, or give one to a crystal that really has none."], "caution": "The crystal's structure or ground state is in some doubt; see the notes after the results.", "structure": {"cell": {"a": 3.891, "c": 20.156}, "sites": [["Sr", "2a", 0, 0, 0], ["Sr", "2a", 0, 0, 0.179], ["Sr", "2a", 0, 0, 0.3668], ["Fe", "2a", 0, 0, 0.5847], ["Ti", "2a", 0, 0, 0.7791], ["O", "2a", 0, 0, 0.4894], ["O", "2a", 0, 0, 0.68], ["O", "2a", 0, 0, 0.8756], ["O", "4b", 0, 0.5, 0.0857], ["O", "4b", 0, 0.5, 0.2777]], "relaxed_in": "r²SCAN+U (U = 2.5 eV on Fe and 1.4 eV on Ti)", "starting_structure": "a calculated one, made by putting other elements into a structure from the Materials Project or the Crystallography Open Database and relaxing it with the learned potential PET-OMat"}, "values": {"mean_charges_e": {"Sr": 1.61, "Fe": 1.95, "Ti": 2.36, "O": -1.31}, "charges_of_unlike_sites_e": {"O1": -1.31, "O2": -1.27, "O3": -1.39, "O4": -1.24, "O5": -1.34}, "mean_basin_volumes_Å3": {"Sr": 15.9, "Fe": 6.7, "Ti": 6.6, "O": 13.1}}, "ground_state": {"method": "r²SCAN+U", "program": "our DFT code", "energy_above_hull_meV_per_atom": 5, "magnetic_order": "ferromagnetic", "kind_of_order_is_decided_in_this_method": false}, "notes_on_the_results": {"notes": ["The remaining notes are on the crystal's structure and ground state.", "The magnetic order is undecided, since the lowest states are too close to rank with confidence.", "The Fe ions lie on a symmetry axis and, by a rough count from the net moment, may have their d level partly filled, and no run started from a Jahn–Teller distortion that alternates from ion to ion. So r²SCAN+U could have missed a gap that needs such a distortion, or an order of the orbitals or charges.", "The crystal comes out as a metal with its U, which suits insulators: a U favours moments, and an order of charges or orbitals that would open a gap can be missed."]}, "run_times": {"this_property": ["Our DFT code, r²SCAN+U single point with Bader charges (12 atoms, 1,600 k-points, spin-polarised): 64 s on 16 vCPUs (AMD EPYC)."]}}